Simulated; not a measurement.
{"formula": "Ta3NbGa2C2", "space_group": "P3m1", "property": "relaxed structure and formation energy", "method": {"name": "r²SCAN", "program": "dft", "known_error": "On alloys and other crystals with few anions or none in our tests, it missed measured formation enthalpies by 0.05 eV per atom and volumes by 1.5% on average. Its competing phases and elements may have used any of our builds. Put on one zero, their energies agreed within 0.13 meV per atom in nine of ten, but about one magnetic run in fifty ended in another state."}, "notes": ["A learned potential took the relaxation's first steps, and DFT finished it. No distortion of lower symmetry was looked for, except any that an order of spins or orbitals brings, so the crystal may be unstable against one.", "The values with spin–orbit coupling rest on a further run, with no atom moved. All the others leave it out.", "The hull is built from a list of measured and predicted phases of these elements, in the same method. Most of those were relaxed by a learned potential and then loosely by DFT, which in a few left the potential's cell as it was.", "In our tests the cohesive energies of 22 transition metals missed by 0.4 eV per atom on average, and a compound carries its elements' errors in proportion.", "The states at the Fermi level are averaged over about 0.1 eV.", "A label such as Ta1 counts that element's sites, in the structure's order.", "The formation energy is relative to bcc Ta, bcc Nb, α-Ga and graphite.", "Our list of phases has no other structure of this formula, so none was compared."], "structure": {"cell": {"a": 3.114, "c": 13.563}, "sites": [["Ta", "1a", 0, 0, 0], ["Ta", "1a", 0, 0, 0.318], ["Ta", "1b", "1/3", "2/3", 0.499], ["Nb", "1b", "1/3", "2/3", 0.8188], ["Ga", "1a", 0, 0, 0.6588], ["Ga", "1b", "1/3", "2/3", 0.159], ["C", "1c", "2/3", "1/3", 0.4086], ["C", "1c", "2/3", "1/3", 0.9106]], "relaxed_in": "r²SCAN", "before_relaxation": {"source": "a calculated one from the Open Quantum Materials Database", "space_group": "P3m1", "cell": {"a": 3.133, "c": 13.66}, "sites": [["Ta", "1a", 0, 0, 0], ["Ta", "1a", 0, 0, 0.3199], ["Ta", "1b", "1/3", "2/3", 0.4999], ["Nb", "1b", "1/3", "2/3", 0.8196], ["Ga", "1a", 0, 0, 0.66], ["Ga", "1b", "1/3", "2/3", 0.16], ["C", "1c", "2/3", "1/3", 0.41], ["C", "1c", "2/3", "1/3", 0.911]]}}, "values": {"formation_energy_eV_per_atom": -0.586, "energy_above_hull_meV_per_atom": 9, "cohesive_energy_eV_per_atom": 6.99, "band_gap_eV": 0.0, "states_at_fermi_level_per_eV_per_atom": 0.38, "unenhanced_sommerfeld_coefficient_mJ_per_K2_per_mol_of_atoms": 0.9, "density_g_per_cm3": 11.65, "volume_Å3_per_atom": 14.24, "magnetic_order": "none", "formation_energy_with_spin_orbit_eV_per_atom": -0.587, "band_gap_with_spin_orbit_eV": 0.0, "states_at_fermi_level_with_spin_orbit_per_eV_per_atom": 0.4, "dimensions_of_bonding": 3, "is_polar": true, "nearest_neighbours_Å": {"Ta–C": 2.17, "Nb–C": 2.19, "Ta–Ga": 2.81}, "neighbours": {"Ta1": "3 C at 2.17 Å, 3 Ga at 2.81 Å, 3 Nb at 3.05 Å and 6 Ta at 3.11 Å", "Ta2 and Ta3": "3 C at 2.18 Å, 3 Ga at 2.81 to 2.82 Å and 9 Ta at 3.04 to 3.11 Å", "Nb": "3 C at 2.19 Å, 3 Ga at 2.82 Å, 3 Ta at 3.05 Å and 6 Nb at 3.11 Å", "Ga1": "3 Ta at 2.82 Å, 3 Nb at 2.82 Å and 6 Ga at 3.11 Å [anticuboctahedron]", "Ga2": "6 Ta at 2.81 Å and 6 Ga at 3.11 Å [anticuboctahedron]", "C1": "6 Ta at 2.18 Å [CTa₆ octahedron]", "C2": "3 Ta at 2.17 Å and 3 Nb at 2.19 Å [CTa₃Nb₃ octahedron]"}, "lowest_mixture_of_other_formulas": [{"formula": "Ta2C", "space_group": "P-3m1", "share_of_atoms": 0.333, "formation_energy_eV_per_atom": -0.698, "structure_is_from": "the Materials Project"}, {"formula": "Nb5Ga13", "space_group": "Cmmm", "share_of_atoms": 0.25, "formation_energy_eV_per_atom": -0.363, "structure_is_from": "the Materials Project"}, {"formula": "Ta3GaC2", "space_group": "P6_3/mmc", "share_of_atoms": 0.25, "formation_energy_eV_per_atom": -0.64, "structure_is_by_analogy": true}, {"formula": "TaNb2GaC2", "space_group": "P6_3/mmc", "share_of_atoms": 0.167, "formation_energy_eV_per_atom": -0.666, "structure_is_from": "our own calculations"}], "energy_above_that_mixture_meV_per_atom": 9}, "notes_on_the_results": {"notes": ["Through its 3 C, Ta1 shares edges with 3 Nb, and corners with 6 Ta (Ta–C–Ta 92°) and 3 Nb. Through their 3 C, Ta2 and Ta3 each share edges with 3 Ta, and corners with 9 Ta (Ta–C–Ta 91 to 180°). Through its 3 C, Nb shares edges with 3 Ta, and corners with 3 Ta and 6 Nb (Nb–C–Nb 91°). That count leaves out Ga.", "The relaxed crystal is itself among the listed phases, one from OQMD.", "No lower state came from starting with parallel spins."]}, "run_times": {"relaxation_and_ground_state": ["The learned potential PET-MAD, first guess at the structure, which DFT may not use (8 atoms): 14 s on 4 vCPUs (AMD EPYC).", "r²SCAN single point, 5 runs (8 atoms): from 7 s (288 k-points, light settings) to 19 s (972 k-points) on 4 vCPUs (AMD EPYC), summing to 64 s.", "r²SCAN relaxation, 2 runs (8 atoms): 7 s (432 k-points, 5 steps) and 13 s (972 k-points, 4 steps) on 16 vCPUs (AMD EPYC).", "r²SCAN single point with band energies (8 atoms, 441 k-points, bands at 192 k-points): 26 s on 4 vCPUs (AMD EPYC).", "r²SCAN single point with density of states (8 atoms, 225 k-points, 1,800-point k-mesh for the density of states): 22 s on 4 vCPUs (AMD EPYC).", "r²SCAN+SOC single point with density of states (8 atoms, 225 k-points, 1,800-point k-mesh for the density of states): 19 s on 16 vCPUs (AMD EPYC).", "Together these used 19 vCPU-minutes."]}}